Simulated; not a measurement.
{"formula": "SrRuO3", "space_group": "C2/m", "property": "lattice thermal conductivity", "of": {"temperature_K": 300}, "method": {"name": "the phonons' Boltzmann equation with three-phonon, four-phonon and isotope scattering, and wave-like tunnelling between branches, on forces from r²SCAN", "program": "The DFT code, phono3py 4.13 and FourPhonon 1.3, with our own scripts for the force constants", "known_error": "In our test of r²SCAN near 300 K on 44 crystals that are bonded in three dimensions, it lay typically 13% above single crystals' measured values and 50% above polycrystals', and one in ten was off by a factor of 2."}, "notes": ["The conductivity is a mean over directions, for the perfect lattice as it is at 0 K, whether or not that survives to this temperature.", "The force constants were fitted to the forces in 142 randomly displaced supercells, with Born charges found by perturbation theory with r²SCAN.", "The strongest bonds set the cubic forces' share, which says little of a loosely held atom.", "The carriers' medians are weighted by the heat that each mode carries, and that of the free path needn't be the product of the other two. These medians follow whichever modes still carry the heat, so more scattering can raise them.", "The carriers' speed along a direction is only its part that way, and the figures that name no direction are of the mean.", "Branches are counted from the lowest at each wavevector.", "The phonons' mesh has 1,050 wavevectors, and a listed mode's share of the heat is that of all its equivalent wavevectors together. The modes nearest Γ also stand for the longer waves that the mesh misses, so their shares, and those of the lowest frequencies, depend on the mesh.", "Tunnelling between branches is in the conductivity, and is left out of the shares of the heat and of the medians.", "The crystal is taken as perfectly ordered, and any mixing of its elements on one kind of site, as in a solid solution, would usually lower the conductivity, and greatly if their masses differ widely.", "Wavevectors q are in the reciprocal axes of the conventional cell."], "caution": "The crystal's structure or ground state is in some doubt; see the notes after the results.", "structure": {"cell": {"a": 12.265, "b": 3.174, "c": 6.7, "beta": 100.74}, "sites": [["Sr", "4i", 0.0993, 0, 0.3726], ["Ru", "4i", 0.2993, 0, 0.143], ["O", "4i", 0.1404, 0, 0.0014], ["O", "4i", 0.2496, 0, 0.6985], ["O", "4i", 0.433, 0, 0.334]], "relaxed_in": "r²SCAN", "starting_structure": "a calculated one from the Alexandria database"}, "values": {"conductivity_W_per_m_K": 11, "conductivity_by_axis_W_per_m_K": {"a": 6.5, "b": 17, "c": 7.7}, "principal_conductivities_W_per_m_K": [6.4, 8.0, 17], "isotopically_pure_conductivity_W_per_m_K": 11, "conductivity_in_100_nm_grains_W_per_m_K": 6.9, "conductivity_by_axis_within_one_100_nm_grain_W_per_m_K": {"a": 3.5, "b": 13, "c": 4.5}, "frequency_below_which_heat_is_carried_in_100_nm_grains_cm-1": {"50%": 116, "90%": 282}, "percent_of_heat_by_the_lowest_three_branches_in_100_nm_grains": 47, "lattice_thermal_diffusivity_mm2_per_s": 4.2, "isochoric_heat_capacity_MJ_per_m3_K": 2.5, "heat_carriers": {"median_free_path_nm": 36, "median_speed_km_per_s": 3.3, "median_lifetime_ps": 10, "percent_of_heat_capacity_that_carries_half_the_heat": 1.3}, "heat_carriers_along_the_best_direction": {"median_speed_km_per_s": 2.7, "median_lifetime_ps": 5.6, "percent_of_heat_capacity_that_carries_half_the_heat": 2.5}, "heat_carriers_along_the_worst_direction": {"median_speed_km_per_s": 2.4, "median_lifetime_ps": 21, "percent_of_heat_capacity_that_carries_half_the_heat": 0.3}, "frequency_below_which_heat_is_carried_cm-1": {"50%": 79, "90%": 216}, "percent_of_heat_by_frequency_cm-1": {"0 to 50": 28, "50 to 100": 31, "100 to 150": 17, "150 to 200": 11, "200 to 250": 5, "250 to 300": 2, "300 to 350": 0, "350 to 400": 0, "400 to 450": 1, "over 450": 4}, "percent_of_heat_by_branch": {"1": 14, "2": 24, "3": 25, "4": 6, "5": 5, "6": 5, "7 to 30": 20}, "modes_that_carry_the_most_heat": [{"branch": 3, "at": "q = (0, 1/15, 0)", "equivalent_wavevectors": 2, "frequency_cm-1": 49, "speed_km_per_s": 6.9, "lifetime_ps": 65, "percent_of_heat": 3.8}, {"branch": 3, "at": "q = (0, 0, 1/7)", "equivalent_wavevectors": 2, "frequency_cm-1": 44, "speed_km_per_s": 6.0, "lifetime_ps": 58, "percent_of_heat": 2.6}, {"branch": 2, "at": "q = (1/5, 0, 0)", "equivalent_wavevectors": 2, "frequency_cm-1": 20, "speed_km_per_s": 3.5, "lifetime_ps": 220, "percent_of_heat": 2.4}, {"branch": 3, "at": "q = (1/5, 0, 0)", "equivalent_wavevectors": 2, "frequency_cm-1": 32, "speed_km_per_s": 5.7, "lifetime_ps": 74, "percent_of_heat": 2.0}, {"branch": 3, "at": "q = (1/5, 1/15, 0)", "equivalent_wavevectors": 4, "frequency_cm-1": 55, "speed_km_per_s": 6.4, "lifetime_ps": 25, "percent_of_heat": 1.9}, {"branch": 3, "at": "q = (0, 1/15, 1/7)", "equivalent_wavevectors": 4, "frequency_cm-1": 60, "speed_km_per_s": 6.0, "lifetime_ps": 25, "percent_of_heat": 1.8}, {"branch": 2, "at": "q = (1/5, 1/15, 0)", "equivalent_wavevectors": 4, "frequency_cm-1": 33, "speed_km_per_s": 3.8, "lifetime_ps": 65, "percent_of_heat": 1.8}, {"branch": 2, "at": "q = (0, 1/15, 1/7)", "equivalent_wavevectors": 4, "frequency_cm-1": 41, "speed_km_per_s": 4.1, "lifetime_ps": 53, "percent_of_heat": 1.7}], "heat_capacity_weighted_anharmonic_linewidth_percent_of_frequency": 1.3, "cubic_forces_at_classical_thermal_displacements_percent_of_harmonic": 14, "four_phonon_percent_of_heat_carrying_phonons_scattering": 5, "tunnelling_percent_of_conductivity": 2}, "measured": ["Measured on SrRuO3 (perovskite, Pnma): thermal conductivity 5.97 W/(m K)."], "ground_state": {"method": "r²SCAN", "program": "dft", "energy_above_hull_meV_per_atom": 131, "magnetic_order": "none"}, "notes_on_the_results": {"notes": ["The direction of the lowest principal value lies 17° from a.", "The conductivity would be 5% higher without four-phonon scattering, and 1% lower in the relaxation-time approximation.", "Our own correction for the longest sound waves, which phono3py's mesh samples poorly, gives 11% of the conductivity.", "The grains' walls are taken to scatter every phonon. The conductivity in grains includes 0.22 W/(m K) of tunnelling, which was calculated again with the walls' scattering added to the modes' widths. The values by axis within one grain include tunnelling.", "By the fitted force constants, the lowest optical mode at Γ is 101 cm⁻¹, moving the atoms mostly along b, with 99% of its kinetic energy on Sr; and the lowest mode of the waves that double the cell, at the zone-boundary point q = (1, 0, 0), is 65 cm⁻¹, moving the atoms mostly along b, with 58% of its kinetic energy on Ru, 21% on Sr and 21% on O. A mode can be low because its atoms are heavy, so these shares needn't show which atom is held most loosely.", "A separate calculation of its harmonic spectrum, by frozen waves, found no imaginary mode at its own wavevectors.", "The remaining notes are on the crystal's structure and ground state.", "The crystal lies 131 meV per atom above another structure of this formula, one from the Materials Project in space group Pnma.", "At its size, the gap in r²SCAN is typically 20 to 40% too narrow, by our tests, and can be under half the real one."]}, "run_times": {"this_property": ["Drawing of randomly displaced supercells: 2 s on 4 vCPUs (AMD EPYC).", "r²SCAN single point, 98 runs: from 6 s (50 atoms, 12 k-points) to 21 s (50 atoms, 3×3×3 k-mesh) on 16 vCPUs, summing to 19 min.", "r²SCAN single point, 48 runs: from 11 s (30 atoms, 18 k-points) to 28 s (40 atoms, 12 k-points) on 4 vCPUs (AMD EPYC), summing to 15 min.", "r²SCAN DFPT permittivity and Born charges with their ground state (10 atoms, 160 k-points, further k-points of its own for the field's response): 22 s on 16 vCPUs (AMD EPYC).", "phono3py and FourPhonon, phonon Boltzmann transport with three-phonon scattering and randomly sampled four-phonon processes, after a fit of force constants to given forces (10 atoms, 1,050 three-phonon q-points): 7.3 min on 16 vCPUs (AMD EPYC).", "Together these used 8.1 vCPU-hours."]}}